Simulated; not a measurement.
{"formula": "AgC2N2H4S", "space_group": "P-1", "property": "electronic permittivity and Born charges", "method": {"name": "HSE06 perturbation theory, with the ions held, on the structure from r²SCAN+rVV10", "program": "dft", "known_error": "In our tests of HSE06 on 19 crystals without moments, the electronic permittivity was typically 2% from the measured one, and at worst 35% too low, but no tested crystal was molecular or hydrogen-bonded."}, "notes": ["The indices and the reflectance, at normal incidence, hold well below the gap and above the vibrations, and the polarisability is by Clausius and Mossotti's relation. A single permittivity is a mean over directions, and the single index and the reflectance follow from the mean electronic permittivity. The principal indices are listed lowest first, and the birefringence is their spread.", "Tensors have x along a and y in the plane of a and b, and a Born tensor is that of the atom at its site's listed position, with a row for each direction of the field. An element's sites are numbered in the structure's order.", "The structure's stability wasn't tested in HSE06.", "The remaining notes are on the crystal's structure and ground state.", "r²SCAN+rVV10 puts Cu's and Ag's filled d levels too high, so such a compound's gap is typically 0.6 to 1.1 eV too narrow, and can close."], "caution": "The crystal's structure or ground state is in some doubt; see the notes after the results.", "values": {"electronic_permittivity": 3.35, "refractive_index": 1.83, "principal_refractive_indices": [1.72, 1.745, 2.01], "birefringence": 0.289, "reflectance_below_the_gap": 0.086, "electronic_polarisability_Å3_per_formula_unit": 12.0, "electronic_permittivity_tensor": [[3.88, -0.13, -0.36], [-0.13, 3.07, 0.04], [-0.36, 0.04, 3.1]], "born_charges_e": [{"site": "Ag", "mean": 1.11, "tensor": [[1.27, -0.04, 0.08], [-0.08, 1.11, -0.03], [-0.18, 0.05, 0.94]]}, {"site": "C1", "mean": 0.32, "tensor": [[0.28, 0.28, -0.14], [0.05, 0.39, -0.06], [-0.03, -0.31, 0.3]]}, {"site": "C2", "mean": 0.93, "tensor": [[2.35, -0.51, -1.44], [-0.61, 0.06, 0.38], [-0.95, 0.23, 0.37]]}, {"site": "N1", "mean": -0.89, "tensor": [[-0.88, -0.13, 0.2], [-0.09, -0.78, 0.08], [0.22, 0.06, -1.01]]}, {"site": "N2", "mean": -1.18, "tensor": [[-2.0, 0.36, 0.75], [0.43, -0.74, -0.18], [0.52, -0.11, -0.79]]}, {"site": "H1", "mean": 0.35, "tensor": [[0.33, 0.04, 0.05], [0.15, 0.22, 0.13], [0.21, 0.16, 0.49]]}, {"site": "H2", "mean": 0.01, "tensor": [[-0.03, 0.03, -0.05], [0.05, 0.05, 0.11], [-0.07, 0.09, 0.02]]}, {"site": "H3", "mean": 0.31, "tensor": [[0.18, -0.16, 0.15], [-0.02, 0.37, -0.16], [0.04, -0.02, 0.37]]}, {"site": "H4", "mean": 0.01, "tensor": [[0.05, -0.02, 0.02], [-0.06, -0.02, -0.07], [0.01, -0.04, 0]]}, {"site": "S", "mean": -0.97, "tensor": [[-1.54, 0.15, 0.37], [0.18, -0.66, -0.2], [0.23, -0.12, -0.7]]}]}, "structure": {"cell": {"a": 5.885, "b": 6.172, "c": 7.075, "alpha": 65.88, "beta": 78.5, "gamma": 83.37}, "sites": [["Ag", "2i", 0.0638, 0.2231, 0.1071], ["C", "2i", 0.3815, 0.0128, 0.5626], ["C", "2i", 0.3901, 0.7207, 0.1207], ["N", "2i", 0.2638, 0.7861, 0.6732], ["N", "2i", 0.4197, 0.2763, 0.9702], ["H", "2i", 0.2324, 0.7261, 0.5663], ["H", "2i", 0.2702, 0.1403, 0.4569], ["H", "2i", 0.3692, 0.6609, 0.7639], ["H", "2i", 0.4001, 0.0816, 0.6785], ["S", "2i", 0.1247, 0.7085, 0.2472]], "relaxed_in": "r²SCAN+rVV10", "starting_structure": "a measured one from the Crystallography Open Database"}, "ground_state": {"method": "r²SCAN+rVV10", "program": "dft", "energy_above_hull_meV_per_atom": 173, "magnetic_order": "none"}, "notes_on_the_results": {"notes": ["The remaining notes are on the crystal's structure and ground state.", "Its volume ends 6% smaller than in the measured structure from which it began.", "The crystal's strongest bonds, judged by their lengths, formed layers before its relaxation, and now form a three-dimensional network."]}, "run_times": {"this_property": ["HSE06 single point (20 atoms, 12 k-points): 10 s on 16 vCPUs (AMD EPYC).", "HSE06 DFPT permittivity and Born charges with their ground state (20 atoms, 12 k-points, further k-points of its own for the field's response): 66 s on 16 vCPUs (AMD EPYC).", "Together these used 20 vCPU-minutes."]}}